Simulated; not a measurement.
{"formula": "Ge3TeSe2", "space_group": "P2_1/m", "property": "Seebeck coefficient against doping and temperature", "of": {"carriers": "electrons"}, "method": {"name": "Boltzmann equation at a constant relaxation time, on HSE06's bands with spin–orbit coupling, as our own script fitted them to its levels and r²SCAN's", "program": "The DFT code and BoltzTraP2 26.3.1", "known_error": "In our tests on 16 doped crystals with gaps under 1 eV in r²SCAN, it missed 66 measured coefficients by 20 μV/K in the median, and nine in ten by under 70. Our checks add no k-points between the lines that a note describes, so a value can occasionally be off by several times what they show, above all where many bands cross near an edge, as in a supercell."}, "notes": ["The undoped values hang on the gap, and the coefficient above all on the assumption that electrons and holes have the same relaxation time. At 300 K they hold only for a perfect crystal, since a real one's defects can outnumber so few carriers.", "Each mass is that of one parabolic band with as many electrons and the same conductivity or Seebeck coefficient. Those are of the electrons alone, and count the undoped crystal's own among them.", "The values without an axis are for grains of all orientations side by side. In so low a symmetry the axes are the conductivity's principal ones, which are found anew at each doping and temperature.", "While one sign of carrier conducts, the coefficient depends on how the relaxation time changes with energy, and not on its length. The second set of values has scattering in proportion to the density of states, which in doped crystals missed measurements by more, nearly always falling short, and sometimes had the wrong sign.", "Doping only moves the Fermi level in the static crystal's bands, which is crude at 10²¹ per cm³. Phonon drag and polarons are left out, and whether the crystal can be so doped or so heated isn't calculated."], "caution": "The crystal's structure or ground state is in some doubt; see the notes after the results.", "structure": {"cell": {"a": 6.045, "b": 3.93, "c": 12.611, "beta": 96.72}, "sites": [["Ge", "2e", 0.1502, 0.25, 0.156], ["Ge", "2e", 0.2141, 0.25, 0.5104], ["Ge", "2e", 0.3569, 0.25, 0.838], ["Te", "2e", 0.5564, 0.25, 0.3721], ["Se", "2e", 0.7632, 0.25, 0.0467], ["Se", "2e", 0.9708, 0.25, 0.7276]], "relaxed_in": "r²SCAN+rVV10", "starting_structure": "a calculated one from the Alexandria database"}, "values": {"net_doping_per_cm3": [1e+18, 1e+19, 1e+20, 1e+21], "seebeck_coefficient_microvolt_per_K": {"300 K": [-391, -204, -70, -53], "600 K": [-372, -300, -142, -89], "900 K": [-190, -305, -213, -117]}, "seebeck_coefficient_with_scattering_by_density_of_states_microvolt_per_K": {"300 K": [-320, -145, -31, 7], "600 K": [-351, -230, -69, 11], "900 K": [-178, -232, -109, -2]}, "seebeck_coefficient_by_axis_microvolt_per_K": {"best conducting": {"300 K": [-397, -209, -66, -55], "600 K": [-377, -295, -128, -91], "900 K": [-167, -283, -187, -118]}, "second": {"300 K": [-382, -199, -84, -35], "600 K": [-329, -312, -162, -66], "900 K": [-146, -302, -232, -93]}, "third": {"300 K": [-392, -201, -48, -74], "600 K": [-455, -292, -137, -120], "900 K": [-421, -375, -236, -148]}}, "conductivity_over_relaxation_time_1e18_per_ohm_m_s": {"300 K": [0.13, 1.2, 9.5, 61], "600 K": [0.15, 1.0, 8.8, 58], "900 K": [0.66, 1.1, 7.8, 54]}, "conductivity_over_relaxation_time_by_axis_1e18_per_ohm_m_s": {"best conducting": {"300 K": [0.18, 1.8, 14, 86], "600 K": [0.22, 1.5, 12, 80], "900 K": [0.9, 1.5, 10, 74]}, "second": {"300 K": [0.14, 1.2, 10, 60], "600 K": [0.17, 1.1, 9.9, 57], "900 K": [0.83, 1.3, 9.3, 53]}, "third": {"300 K": [0.069, 0.67, 4.4, 38], "600 K": [0.072, 0.52, 4.0, 37], "900 K": [0.25, 0.52, 3.9, 36]}}, "undoped_seebeck_coefficient_microvolt_per_K": {"300 K": -406, "600 K": -213, "900 K": -162}, "undoped_seebeck_coefficient_with_scattering_by_density_of_states_microvolt_per_K": {"300 K": -628, "600 K": -290, "900 K": -160}, "undoped_seebeck_coefficient_by_axis_microvolt_per_K": {"best conducting": {"300 K": -496, "600 K": -233, "900 K": -138}, "second": {"300 K": -182, "600 K": -106, "900 K": -114}, "third": {"300 K": -791, "600 K": -490, "900 K": -424}}, "undoped_conductivity_over_relaxation_time_1e18_per_ohm_m_s": {"300 K": 0.00065, "600 K": 0.097, "900 K": 0.63}, "undoped_conductivity_over_relaxation_time_by_axis_1e18_per_ohm_m_s": {"best conducting": {"300 K": 0.00085, "600 K": 0.13, "900 K": 0.87}, "second": {"300 K": 0.00081, "600 K": 0.12, "900 K": 0.81}, "third": {"300 K": 0.00027, "600 K": 0.037, "900 K": 0.23}}, "undoped_carriers_of_each_sign_per_cm3": {"300 K": 3700000000000000.0, "600 K": 6.6e+17, "900 K": 5e+18}, "fermi_level_above_the_conduction_band_bottom_eV": {"300 K": [-0.05, 0.02, 0.15, 0.41], "600 K": [-0.15, -0.04, 0.12, 0.39], "900 K": [-0.18, -0.12, 0.07, 0.36]}, "conductivity_mass_in_electron_masses": {"300 K": [0.22, 0.23, 0.3, 0.46], "600 K": [0.27, 0.28, 0.32, 0.49], "900 K": [0.33, 0.33, 0.36, 0.52]}, "seebeck_mass_in_electron_masses": {"300 K": [0.45, 0.46, 0.51, 1.8], "600 K": [0.51, 0.52, 0.61, 1.6], "900 K": [0.67, 0.67, 0.78, 1.4]}, "highest_power_factor_over_relaxation_time_1e10_W_per_m_K2_s": {"300 K": 17, "600 K": 46, "900 K": 74}, "doping_at_that_power_factor_per_cm3": {"300 K": 1e+21, "600 K": 1e+21, "900 K": 1e+21}, "seebeck_coefficient_at_that_power_factor_microvolt_per_K": {"300 K": -53, "600 K": -89, "900 K": -117}, "with_a_coefficient_of_at_least_100_microvolt_per_K": {"highest_power_factor_over_relaxation_time_1e10_W_per_m_K2_s": {"300 K": 5.6, "600 K": 34}, "doping_at_that_power_factor_per_cm3": {"300 K": 2e+19, "600 K": 5e+20}, "seebeck_coefficient_at_that_power_factor_microvolt_per_K": {"300 K": -144, "600 K": -100}}, "gap_of_these_bands_eV": 0.42}, "ground_state": {"method": "r²SCAN+rVV10", "program": "dft", "energy_above_hull_meV_per_atom": 76, "magnetic_order": "none"}, "notes_on_the_results": {"notes": ["The bands are r²SCAN's, corrected by a fit to HSE06's own levels at 38 k-points. Near the edges the fit misses a point that is left out of it by about 6 meV, on average.", "The bands have a gap of 0.42 eV, against a gap of 0.24 eV in r²SCAN with spin–orbit coupling. HSE06 was made self-consistent on a thin k-mesh, which can widen a narrow gap by about 0.05 eV.", "The sums count the calculated bands' states within 1.2 eV of the band edges, with BoltzTraP2's limit on the Fermi function's argument (fd._FD_XMAX) set to 60. For the second set, our script finds the mean squared velocity at each energy in bins of 0.005 meV, on up to eight randomly shifted k-meshes.", "BoltzTraP2 interpolated the bands from 2,396 k-points that symmetry leaves distinct, and misses further points near the edges by about 1 meV. The crystal's lattice planes lie up to 12.5 Å apart, so each k-point near a band edge was put on a line of 16 across the zone, at right angles to those planes. As a check, the sums were repeated with lines of half as many, and with a Fourier series that is smoother from one line to the next, each time with other random shifts. That changes the given tables of Seebeck coefficients and conductivities by 2% or less, with a coefficient's size taken as at least 86 μV/K and at most 500.", "The undoped crystal's own electrons and holes change the coefficient by 10 μV/K or more up to 10¹⁸ per cm³ at 600 K and up to 10¹⁹ at 900 K, and the second set's often at heavier doping and lower temperature too. Those values hang on the gap, and on giving electrons and holes the same relaxation time.", "The highest power factor is sought among the dopings of 10¹⁷ to 10²¹ per cm³ that give the coefficient the carriers' own sign, and leave the Fermi level within 0.5 eV of the gap. At 300, 600 and 900 K it is still rising at one of those limits. At 300 and 600 K its coefficient is under 100 μV/K in size, so the carriers' own conduction of heat would leave a poor thermoelectric.", "The remaining notes are on the crystal's structure and ground state.", "The crystal's relaxation moved far from the starting structure.", "Another structure of this formula, one from OQMD in space group P3m1, lies 21 meV per atom below the crystal.", "In r²SCAN+rVV10, a gap as narrow as this crystal's is often half the real one, or less."]}, "run_times": {"this_property": ["r²SCAN single point, 2 runs (12 atoms): 12 s (36 k-points) and 26 s (140 k-points) on 4 vCPUs (AMD EPYC).", "r²SCAN single point with band energies (12 atoms, 80 k-points, bands at 148 k-points): 14 s on 16 vCPUs (AMD EPYC).", "r²SCAN single point with band energies, 2 runs (12 atoms, 80 k-points): 22 s (bands at 10 k-points) and 27 s (bands at 21 k-points) on 4 vCPUs (AMD EPYC).", "r²SCAN+SOC single point with band energies, 11 runs (12 atoms, 70 k-points): from 16 s (bands at 15 k-points) to 58 s (bands at 65 k-points) on 16 vCPUs, summing to 6.5 min.", "Gaussian-process model of a hybrid's correction to the bands, 3 runs: 2 s each on 4 vCPUs (AMD EPYC), summing to 6 s.", "HSE06+SOC single point with band energies, 4 runs (12 atoms, 18 k-points, light settings): from 77 s to 2.5 min (both of those: bands at 6 k-points) on 32 vCPUs (Intel Xeon), summing to 7.0 min.", "r²SCAN+SOC single point with band energies, 22 runs (12 atoms, 70 k-points): from 35 s to 2.5 min (both of those: bands at 85 k-points) on 16 vCPUs (Intel Xeon), summing to 31 min.", "BoltzTraP2, band interpolation and Boltzmann transport (12 atoms, 8 bands, 2,396 irreducible k-points): 81 s on 16 vCPUs (AMD EPYC).", "BoltzTraP2, band interpolation and Boltzmann transport, 2 runs (12 atoms, 8 bands): 76 s (2,396 irreducible k-points) and 82 s (1,368 irreducible k-points) on 4 vCPUs (AMD EPYC).", "Together these used 14 vCPU-hours."]}}